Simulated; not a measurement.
{"formula": "SnSiSe3", "space_group": "P2_1/c", "property": "point defect", "of": {"defect": "Se on Si's site"}, "method": {"name": "DD-RSH-CAM supercell at one k-point, with the atoms held where r²SCAN+rVV10 left them after a search in PBEsol, and corrected for its size", "program": "VASP 6.6.1, with our DFT code for the band gap and the permittivities, and pydefect 0.10.1 for the correction"}, "notes": ["Charges from +2 to −4 were calculated, in a supercell of 60 atoms whose images lie 10.9 Å apart. There, at one mean-value k-point, away from Γ, VASP relaxed 28 defect structures with PBEsol, and then, with r²SCAN+rVV10, the best at each charge that the defect held. A relaxation stops, often at its first step in the second functional, once it is predicted to gain under 4 meV more in the first or 8 meV in the second, and that gain is counted. One that runs out of steps may have up to 50 meV left. The size correction (after Kumagai and Oba) uses a static permittivity of 9 to 29 by axis.", "VASP then ran DD-RSH-CAM on seven of the defect's structures and on the perfect cell, with the atoms held. Those are the states that were stable in r²SCAN or might become so, and the hybrid hasn't tested any other charge. The valence-band top is the perfect cell's highest level, moved by r²SCAN's step from its k-point to the true top, and the gap of 2.4 eV is DD-RSH-CAM's by our DFT code. These values leave out spin–orbit coupling, which narrows the ground state's gap by 0.04 eV. DD-RSH-CAM's share of exact exchange falls from 100% at short range to 13% at long range, which is the inverse of the crystal's electronic permittivity, and is half way between at 0.4 Å.", "Only the nearest neighbours are listed, so longer bonds may be left out.", "The remaining notes are on the crystal's structure and ground state.", "The gap in r²SCAN+rVV10 is typically 20 to 30% too narrow, by our tests."], "structure": {"cell": {"a": 7.502, "b": 10.893, "c": 7.007, "beta": 105.83}, "sites": [["Sn", "4e", 0.1307, 0.0617, 0.2821], ["Si", "4e", 0.3125, 0.7151, 0.4887], ["Se", "4e", 0.0481, 0.6756, 0.9072], ["Se", "4e", 0.23, 0.5156, 0.4224], ["Se", "4e", 0.5102, 0.7237, 0.8065]], "relaxed_in": "r²SCAN+rVV10", "starting_structure": "a calculated one from the Alexandria database"}, "values": {"host_band_gap_eV": 2.39, "stable_charges": null, "transition_levels": [{"charges": "+2/0", "above_valence_band_eV": null, "below_conduction_band_eV": null}, {"charges": "0/-1", "above_valence_band_eV": null, "below_conduction_band_eV": null}, {"charges": "-1/-2", "above_valence_band_eV": null, "below_conduction_band_eV": null}, {"charges": "-2/-4", "above_valence_band_eV": null, "below_conduction_band_eV": null}]}, "ground_state": {"method": "r²SCAN+rVV10", "program": "our DFT code", "energy_above_hull_meV_per_atom": 10, "magnetic_order": "none"}, "notes_on_the_results": {"notes": ["As the Fermi level rises through the gap, the defect's charge seems to go from +2 to 0, then −1, then −2, then −4. (+2/0) isn't settled: at a charge of +1, its electron might trap itself in so polar a crystal, and no distortion that would trap it was calculated. Whatever that state's energy, the charges +2 and 0 cross 0.66 eV above the valence-band top and 1.73 eV below the conduction-band bottom. The charge of 0 may not be stable at all, since the state at a charge of +1 may lie lower. (0/−1) isn't settled, and came out 1.10 eV above the valence-band top and 1.28 eV below the conduction-band bottom. (−1/−2) isn't settled, and came out 1.16 eV above the valence-band top and 1.23 eV below the conduction-band bottom. (−2/−4) isn't settled, and came out 1.64 eV above the valence-band top and 0.74 eV below the conduction-band bottom. It takes more than one electron at once, but there the charge −3 lies 0.08 eV higher, so near that a negative U isn't shown.", "Counting from the valence-band top, the study from r²SCAN+rVV10's energies, in HSE06's gap of 2.2 eV, has (+2/0) unsettled at 0.40 eV; (0/−1) unsettled at 0.87 eV; (−1/−2) at 1.09 eV; (−2/−3) at 1.27 eV; (−3/−4) at 1.35 eV. That puts (−1/−2) 1.12 eV, (−2/−3) 0.94 eV and (−3/−4) 0.86 eV below HSE06's conduction-band bottom. That study's energy at a charge of −1 isn't plain r²SCAN's, whose self-interaction tends to spread a carrier. The trapped hole's energy is taken from its orbital, as calculated in the same structure without that carrier.", "At a charge of +2, it has 3 Se at 2.34 to 2.42 Å, where Si had 4 Se at 2.25 to 2.32 Å (of which 1 Se is now 3.28 Å away), and one Se atom has moved 1.1 Å away from the defect's site. At a charge of 0, it has 4 Se at 2.40 to 2.89 Å, where Si had 4 Se at 2.25 to 2.32 Å. At a charge of −1, with one unpaired electron and 76% of the atoms' spin on two Se, it has 3 Se at 2.37 to 2.85 Å, where Si had 4 Se at 2.25 to 2.32 Å (of which 1 Se is now 2.97 Å away), and lies 0.5 Å off the site. At a charge of −2, it has 3 Se at 2.38 to 2.76 Å, where Si had 4 Se at 2.25 to 2.32 Å (of which 1 Se is now 3.35 Å away), and lies 0.8 Å off the site. At a charge of −4, it has 1 Se at 2.38 Å and 1 Si at 2.54 Å, where Si had 4 Se at 2.25 to 2.32 Å (of which 3 Se are now 2.96 to 3.73 Å away), and lies 1.5 Å off the site, and one Se atom has moved 0.9 Å away from the defect's site.", "With self-interaction taken out, the study in r²SCAN traps a hole 1.09 eV from the valence-band top, at a charge of −1. Methods can differ by half an eV or more on such a carrier, even on one structure."], "on_the_method": {"known_error": "This sort of defect wasn't checked systematically, but donors' levels deeper than 0.1 eV were 0.4 eV from measured ones on average, and anion vacancies' 0.2 eV."}}, "run_times": {"this_property": ["Our DFT code, r²SCAN DFPT permittivity and Born charges with their ground state (20 atoms, 36 k-points, further k-points of its own for the field's response): 4.3 min on 16 vCPUs (Intel Xeon).", "Our DFT code, RPA@r²SCAN dielectric matrix at one q-point with its ground state (20 atoms, 2 k-points, 2,298 empty bands, 100 eV screening cutoff): 2.2 min on 16 vCPUs (Intel Xeon).", "Our DFT code, DD-RSH-CAM single point (20 atoms, 20 k-points): 3.0 min on 32 vCPUs (Intel Xeon).", "Our DFT code, DD-RSH-CAM's screened stand-in single point with band energies (20 atoms, 20 k-points, bands at 4 k-points): 5.0 min on 32 vCPUs (Intel Xeon).", "Our DFT code, r²SCAN single point (20 atoms, 20 k-points): 14 s on 4 vCPUs (AMD EPYC).", "Our DFT code, r²SCAN single point (20 atoms, 90 k-points): 15 s on 16 vCPUs (AMD EPYC).", "Our DFT code, r²SCAN single point with band energies, 6 runs (20 atoms): from 10 s (20 k-points, bands at 15 k-points) to 21 s (20 k-points, bands at 62 k-points) on 16 vCPUs, summing to 86 s.", "Our DFT code, r²SCAN single point with band energies (20 atoms, 20 k-points, bands at 4 k-points): 18 s on 4 vCPUs (AMD EPYC).", "Our DFT code, HSE06 single point with band energies (20 atoms, 20 k-points, bands at 4 k-points): 3.2 min on 32 vCPUs (Intel Xeon).", "Our DFT code, r²SCAN DFPT Γ-point phonons, permittivity and Born charges with their ground state (20 atoms, 36 k-points, further k-points of its own for the field's response): 4.3 min on 16 vCPUs (Intel Xeon).", "pydefect, finite-size charge corrections, 37 runs: 2 to 3 s each on 4 vCPUs, summing to 85 s.", "Its runs, timed or not, include those on the perfect crystal, and the semilocal search for the defect's structures."]}}